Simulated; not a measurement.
{"material": "amorphous SiO₂/largely crystalline HfO₂ with an oxide layer of 50% Hg and 50% Sc", "family": "dipole layers between amorphous silica and largely crystalline hafnia", "design": {"dopant": "Sc", "codopant": "Hg", "share": 50}, "added_cations_1e14_per_cm2": {"Hg": 3.63, "Sc": 3.63}, "method": "Learned potentials made this structure. NEP89 quenched the two films, and PET-MAD relaxed them, and then, with every mass set to 25 u, melted the middle of the stack at 5000 K, held it at 3200 K for 4.5 ps, cooled it to 1400 K in 9 ps and then to 100 K, and relaxed it. r²SCAN at 500 eV (PAW, Γ point, dipole correction) then relaxed it for up to 12 steps, towards 0.12 eV/Å. Atoms tagged 0 stayed where the potentials put them, and those tagged 2 moved as one body. The undoped stacks' and crystalline oxides' values were calculated beforehand in the DFT code, with the same PAW files. A threshold shift is the vacuum step of a blank, which is the same stack with a layer of HfO₂, less this stack's.", "check_against_measurements": "This method missed its check: for six elements, differences between mean shifts were 0.32 V off, where 0.25 was allowed and predicting no change gives 0.44. That supports a large change's direction, and not its size. The other quantities are unchecked. No measured shift was compared for Hg. Measured with Sc alone, in other stacks: −0.05 V for a whole film of its oxide, with fixed charge taken out (Adachi et al., ECS Transactions 11(4), 157, 2007).", "limits": "There is no silicon channel, gate metal or fixed charge, and the layer was put at the interface by hand. The potentials have no explicit long-range electrostatics. PET-MAD's energies favour large dipoles more than r²SCAN's do, so it probably exaggerates differences between layers. The slab's free faces can set its gap. The melt's height is fixed by an assumed volume for each oxide, which the added thickness mostly repeats.", "note": "This is one small glass. Its step scatters from glass to glass by 0.6 to 1.2 V, depending on the layer, so only the mean of many is a prediction. A state's shares are as the DFT code divides it among the atoms, and another division would give other shares.", "zero_of_the_shifts": "The blank only adds HfO₂ to HfO₂, which should shift nothing, yet its vacuum step lies 0.26 ± 0.05 V from that of the stack with no layer, for an unknown cause. So the zero of these shifts is unsure by about that much, and those from the blank were mostly more negative than the measured ones.", "left_out_of_the_mean_because": "the gap was under 0.2 eV", "r2SCAN": {"vacuum_step_hafnia_less_silica_eV": -1.399, "slab_gap_eV": 0.049, "highest_filled_state_shares": {"O": 0.57, "Si": 0.02, "Hf": 0.01, "Sc": 0.0, "Hg": 0.4}, "lowest_empty_state_shares": {"O": 0.69, "Si": 0.01, "Hf": 0.02, "Sc": 0.01, "Hg": 0.28}, "threshold_shift_V": -0.126, "largest_force_left_eV_per_angstrom": 0.233, "dopants": {"Hg": {"effective_coordination_number": 2.74, "oxygen_bond_angstrom": 2.197, "share_of_its_oxygens_on_Si": 0.64, "share_of_its_oxygens_on_Hf": 0.64}, "Sc": {"effective_coordination_number": 4.89, "oxygen_bond_angstrom": 2.05, "share_of_its_oxygens_on_Si": 0.42, "share_of_its_oxygens_on_Hf": 0.68}}, "Si_O_Si_bridges": 42, "oxygens_on_one_Si": 12, "O_O_bonds": 0}, "structure_from_the_learned_potentials": {"cell_angstrom": [10.5, 10.5, 29.0], "elements": "O Si Si O O O Si O O O O Si O Si Si O Si Si O O O Si Si O O O O O O O O O Si O O O Si Si O O O Si O O O O Si O Si O Si O O O O Si O O Si Si O O Si Si O O Si O Si O O O Hf O O Hf O O Hf O O O Hf Hf Hf O O Hf O O Hf O O Hf O O O Hf O O O O O O Hf Hf O O O O O O O O O O O Hf Hf O O O O O O Hf Hf O O Hf O O Hf Hf Hf O O O O Hf O Hf Hf Hf O Sc Sc O Hg O O Hg O O O Sc Hg Hg O O O Sc", "tags": "110111100111101011111011101101111001010000000011000001100111110010010000122122112221122122111222111111122111211212221221112122122211222221111221111111111111111111", "positions_angstrom": [[1.516, 2.612, 9.763], [1.516, 7.855, 9.416], [0.545, 3.571, 8.902], [0.72, 2.567, 12.35], [9.988, 4.217, 10.064], [5.43, 0.968, 17.924], [3.599, 1.562, 14.561], [4.433, 6.752, 5.315], [5.133, 9.379, 5.811], [8.77, 9.315, 10.622], [4.858, 5.476, 9.551], [7.776, 4.593, 13.747], [0.491, 3.537, 14.868], [8.955, 9.348, 6.951], [5.102, 0.47, 12.203], [5.259, 4.156, 5.371], [10.105, 4.551, 15.84], [7.564, 8.199, 10.514], [0.121, 8.633, 16.111], [5.16, 0.758, 10.584], [8.467, 4.867, 12.239], [8.358, 6.497, 8.205], [2.52, 9.612, 11.915], [8.452, 2.427, 11.455], [1.986, 1.47, 14.39], [4.256, 7.725, 7.752], [0.121, 7.201, 9.761], [6.508, 5.552, 13.959], [6.817, 6.023, 8.129], [6.555, 0.24, 12.807], [0.319, 6.312, 19.985], [8.228, 6.877, 9.816], [6.111, 0.087, 9.449], [9.848, 2.943, 7.927], [9.446, 10.3, 8.165], [4.149, 9.598, 12.28], [4.066, 5.213, 5.749], [1.008, 1.676, 11.021], [5.896, 3.523, 7.781], [5.955, 1.586, 5.856], [10.474, 4.151, 5.638], [6.244, 3.152, 6.235], [1.408, 8.662, 7.988], [2.59, 8.597, 5.748], [10.284, 9.016, 6.026], [8.441, 7.936, 7.525], [8.545, 3.914, 10.882], [10.25, 0.872, 10.405], [6.064, 0.06, 6.469], [7.864, 3.404, 6.049], [1.165, 8.214, 6.455], [2.559, 4.74, 5.301], [1.379, 4.453, 7.804], [7.559, 0.83, 9.492], [2.135, 0.622, 11.475], [1.242, 4.994, 6.253], [0.971, 6.608, 6.284], [2.542, 6.594, 9.344], [0.603, 2.191, 13.957], [9.02, 0.13, 9.689], [6.384, 8.987, 9.682], [7.23, 4.186, 9.924], [9.262, 3.897, 6.713], [3.867, 6.323, 8.542], [2.136, 8.756, 10.61], [5.434, 0.229, 7.969], [4.122, 8.143, 6.154], [1.971, 9.056, 13.32], [6.134, 4.733, 8.842], [9.126, 5.378, 7.355], [7.634, 10.082, 6.312], [3.843, 5.244, 7.348], [3.779, 2.452, 18.273], [5.564, 7.675, 21.882], [5.562, 10.398, 21.689], [3.487, 8.644, 14.698], [9.063, 7.674, 21.881], [7.315, 5.188, 23.643], [0.341, 7.376, 17.728], [8.948, 6.366, 17.992], [9.066, 10.398, 21.689], [0.313, 2.748, 23.693], [9.063, 3.896, 23.27], [9.137, 5.041, 19.508], [7.16, 2.144, 17.989], [3.812, 5.189, 23.644], [9.061, 2.424, 21.881], [3.689, 7.634, 18.394], [3.812, 7.997, 23.696], [7.313, 2.747, 23.699], [8.967, 10.361, 19.586], [9.114, 1.298, 18.176], [8.827, 4.984, 14.927], [9.065, 9.145, 23.272], [0.314, 7.997, 23.695], [0.314, 10.439, 23.646], [5.54, 3.499, 17.875], [2.062, 4.939, 19.54], [3.873, 6.709, 13.902], [5.504, 8.644, 14.709], [7.352, 6.25, 20.074], [7.233, 9.102, 19.719], [3.831, 9.09, 19.876], [0.312, 5.189, 23.644], [2.064, 3.895, 23.27], [7.328, 7.672, 18.262], [1.72, 8.664, 18.626], [3.887, 3.817, 19.77], [7.313, 10.438, 23.646], [3.846, 1.15, 20.005], [0.253, 3.746, 19.743], [9.065, 5.148, 21.686], [3.802, 6.31, 20.056], [2.064, 10.397, 21.689], [5.564, 5.149, 21.687], [5.564, 2.424, 21.883], [9.712, 3.752, 17.211], [5.564, 3.895, 23.27], [7.313, 6.56, 22.17], [2.133, 3.582, 17.97], [4.302, 1.62, 13.068], [2.144, 1.076, 18.02], [2.064, 2.423, 21.881], [5.387, 8.91, 17.928], [3.813, 2.748, 23.696], [3.813, 1.308, 22.172], [5.673, 4.922, 19.457], [7.314, 7.996, 23.697], [2.062, 5.148, 21.687], [2.064, 9.144, 23.271], [4.058, 0.177, 15.29], [2.14, 6.26, 18.077], [0.312, 6.559, 22.169], [5.564, 9.145, 23.272], [0.312, 1.309, 22.171], [2.063, 7.675, 21.879], [3.813, 10.439, 23.647], [7.31, 3.08, 13.94], [5.589, 6.411, 18.128], [2.148, 10.322, 19.56], [0.34, 0.786, 20.046], [7.312, 1.309, 22.172], [3.813, 6.56, 22.169], [5.498, 10.197, 19.552], [7.02, 7.755, 11.927], [6.007, 9.94, 16.227], [8.041, 1.527, 13.124], [3.964, 2.88, 15.474], [10.368, 7.489, 14.293], [3.189, 8.036, 16.458], [7.54, 3.795, 19.277], [9.243, 10.246, 16.068], [0.398, 5.926, 16.143], [7.394, 0.973, 16.244], [9.826, 1.206, 14.125], [0.434, 2.41, 18.275], [3.95, 4.811, 14.733], [10.247, 7.014, 11.804], [9.522, 8.777, 18.637], [7.534, 8.639, 16.571], [7.181, 1.132, 19.901], [5.856, 7.245, 13.377]]}, "structure_after_r2SCAN": {"cell_angstrom": [10.5, 10.5, 29.0], "elements": "O Si Si O O O Si O O O O Si O Si Si O Si Si O O O Si Si O O O O O O O O O Si O O O Si Si O O O Si O O O O Si O Si O Si O O O O Si O O Si Si O O Si Si O O Si O Si O O O Hf O O Hf O O Hf O O O Hf Hf Hf O O Hf O O Hf O O Hf O O O Hf O O O O O O Hf Hf O O O O O O O O O O O Hf Hf O O O O O O Hf Hf O O Hf O O Hf Hf Hf O O O O Hf O Hf Hf Hf O Sc Sc O Hg O O Hg O O O Sc Hg Hg O O O Sc", "tags": "110111100111101011111011101101111001010000000011000001100111110010010000122122112221122122111222111111122111211212221221112122122211222221111221111111111111111111", "positions_angstrom": [[1.577, 2.635, 9.691], [1.494, 7.803, 9.357], [0.545, 3.571, 8.902], [0.766, 2.651, 12.214], [9.97, 4.159, 10.102], [5.818, 1.133, 17.304], [3.619, 1.672, 14.375], [4.433, 6.752, 5.315], [5.133, 9.379, 5.811], [8.831, 9.342, 10.606], [4.869, 5.491, 9.562], [7.781, 4.731, 13.712], [0.372, 3.587, 14.635], [8.955, 9.348, 6.951], [5.061, 0.541, 12.156], [5.259, 4.156, 5.371], [10.167, 4.74, 15.573], [7.623, 8.236, 10.517], [0.346, 8.746, 15.658], [5.201, 0.775, 10.559], [8.439, 4.895, 12.179], [8.358, 6.497, 8.205], [2.464, 9.654, 11.783], [8.37, 2.419, 11.583], [2.009, 1.592, 14.298], [4.256, 7.725, 7.752], [0.091, 7.09, 9.554], [6.431, 5.576, 13.842], [6.817, 6.023, 8.129], [6.424, 0.328, 12.959], [0.588, 6.434, 19.364], [8.214, 6.877, 9.829], [6.138, 0.094, 9.425], [9.848, 2.943, 7.927], [9.446, 10.3, 8.165], [4.085, 9.658, 12.213], [4.066, 5.213, 5.749], [1.025, 1.717, 10.916], [5.896, 3.523, 7.781], [5.955, 1.586, 5.856], [10.474, 4.151, 5.638], [6.244, 3.152, 6.235], [1.408, 8.662, 7.988], [2.59, 8.597, 5.748], [10.284, 9.016, 6.026], [8.441, 7.936, 7.525], [8.5, 3.844, 10.884], [10.22, 0.98, 10.352], [6.064, 0.06, 6.469], [7.864, 3.404, 6.049], [1.165, 8.214, 6.455], [2.559, 4.74, 5.301], [1.379, 4.453, 7.804], [7.57, 0.86, 9.483], [2.143, 0.657, 11.34], [1.242, 4.994, 6.253], [0.971, 6.608, 6.284], [2.556, 6.575, 9.371], [0.633, 2.247, 13.783], [9.025, 0.159, 9.67], [6.419, 9.004, 9.702], [7.217, 4.154, 9.923], [9.262, 3.897, 6.713], [3.867, 6.323, 8.542], [2.048, 8.727, 10.563], [5.434, 0.229, 7.969], [4.122, 8.143, 6.154], [1.863, 9.161, 13.194], [6.134, 4.733, 8.842], [9.126, 5.378, 7.355], [7.634, 10.082, 6.312], [3.843, 5.244, 7.348], [4.064, 2.598, 17.661], [5.869, 7.83, 21.326], [5.868, 10.553, 21.133], [3.472, 8.754, 14.459], [9.368, 7.83, 21.325], [7.62, 5.344, 23.088], [0.677, 7.497, 17.378], [9.229, 6.514, 17.459], [9.371, 10.553, 21.133], [0.618, 2.903, 23.138], [9.369, 4.051, 22.714], [9.416, 5.132, 18.955], [7.498, 2.371, 17.51], [4.118, 5.344, 23.088], [9.367, 2.579, 21.325], [4.02, 7.75, 17.952], [4.118, 8.152, 23.14], [7.618, 2.902, 23.143], [9.258, 10.504, 19.049], [9.387, 1.362, 17.534], [8.889, 5.323, 14.751], [9.37, 9.3, 22.716], [0.619, 8.152, 23.139], [0.62, 10.595, 23.09], [5.862, 3.671, 17.338], [2.346, 5.014, 19.024], [3.728, 6.767, 13.7], [5.474, 8.59, 14.507], [7.644, 6.417, 19.493], [7.514, 9.261, 19.185], [4.158, 9.24, 19.341], [0.618, 5.345, 23.088], [2.369, 4.05, 22.714], [7.629, 7.778, 17.815], [1.915, 8.75, 18.381], [4.161, 3.943, 19.173], [7.618, 10.593, 23.09], [4.184, 1.296, 19.412], [0.544, 3.85, 19.265], [9.37, 5.304, 21.13], [4.133, 6.419, 19.527], [2.37, 10.553, 21.133], [5.869, 5.304, 21.132], [5.869, 2.579, 21.327], [9.773, 3.96, 16.961], [5.869, 4.051, 22.715], [7.618, 6.715, 21.614], [2.348, 3.68, 17.444], [4.238, 1.78, 12.862], [2.446, 1.179, 17.468], [2.369, 2.578, 21.325], [5.671, 9.048, 17.37], [4.119, 2.903, 23.14], [4.118, 1.464, 21.616], [5.927, 5.064, 18.938], [7.619, 8.152, 23.142], [2.368, 5.304, 21.131], [2.369, 9.3, 22.715], [4.148, 0.272, 14.998], [2.488, 6.346, 17.582], [0.618, 6.714, 21.613], [5.87, 9.3, 22.716], [0.617, 1.464, 21.615], [2.368, 7.83, 21.323], [4.119, 10.594, 23.091], [7.471, 3.228, 14.133], [5.872, 6.568, 17.594], [2.467, 10.47, 19.047], [0.626, 0.96, 19.454], [7.618, 1.464, 21.616], [4.118, 6.715, 21.614], [5.801, 10.381, 18.992], [7.122, 7.821, 11.959], [6.139, 10.114, 15.671], [7.97, 1.566, 13.322], [4.032, 2.961, 15.311], [10.686, 7.43, 13.924], [3.106, 8.299, 16.218], [7.777, 3.905, 18.864], [9.38, 10.166, 15.549], [0.7, 5.984, 15.735], [7.723, 0.982, 15.501], [9.95, 1.142, 13.904], [0.726, 2.476, 17.823], [3.862, 4.932, 14.62], [10.199, 6.572, 11.555], [9.753, 8.897, 18.109], [7.817, 8.84, 16.047], [7.503, 1.292, 19.328], [5.75, 7.217, 13.156]]}, "run_times": ["melt and quench of 2 cells with the learned potential PET-MAD, 64 runs (162 atoms): 2,800 to 8,957 s each on 4 vCPUs (AMD EPYC, Intel Xeon).", "r²SCAN relaxation, 122 runs (162 atoms): 133 to 1,452 s each on 16 vCPUs (AMD EPYC, Intel Xeon).", "HSE06 single point, 2 runs (162 atoms): 422 to 810 s each on 16 vCPUs (AMD EPYC, Intel Xeon)."]}